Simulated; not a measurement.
{"formula": "Pt4Cu3", "space_group": "R3", "property": "relaxed structure and formation energy", "method": {"name": "r²SCAN", "program": "dft", "known_error": "On alloys and other crystals with few anions or none in our tests, it missed measured formation enthalpies by 0.05 eV per atom and volumes by 1.5% on average. Its competing phases and elements may have used any of our builds. Put on one zero, their energies agreed within 0.13 meV per atom in nine of ten, but about one magnetic run in fifty ended in another state."}, "notes": ["A learned potential took the relaxation's first steps, and DFT finished it. No distortion of lower symmetry was looked for, except any that an order of spins or orbitals brings, so the crystal may be unstable against one.", "The values with spin–orbit coupling rest on a further run, with no atom moved. All the others leave it out.", "The hull is built from a list of measured and predicted phases of these elements, in the same method. Most of those were relaxed by a learned potential and then loosely by DFT, which in a few left the potential's cell as it was.", "In our tests the cohesive energies of 22 transition metals missed by 0.4 eV per atom on average, and a compound carries its elements' errors in proportion.", "The states at the Fermi level are averaged over about 0.1 eV.", "A label such as Pt1 counts that element's sites, in the structure's order.", "The formation energy is relative to fcc Pt and fcc Cu.", "Our list of phases has no other structure of this formula, so none was compared."], "structure": {"cell": {"a": 7.133, "c": 6.595}, "sites": [["Pt", "3a", 0, 0, 0], ["Pt", "9b", 0.0472, 0.8088, 0.6591], ["Cu", "9b", 0.1446, 0.4316, 0.9931]], "relaxed_in": "r²SCAN", "before_relaxation": {"source": "a calculated one from the Alexandria database", "space_group": "R3", "cell": {"a": 7.207, "c": 6.661}, "sites": [["Pt", "3a", 0, 0, 0], ["Pt", "9b", 0.0471, 0.8088, 0.6587], ["Cu", "9b", 0.1446, 0.4311, 0.9934]]}}, "values": {"formation_energy_eV_per_atom": -0.134, "energy_above_hull_meV_per_atom": 38, "cohesive_energy_eV_per_atom": 5.05, "band_gap_eV": 0.0, "states_at_fermi_level_per_eV_per_atom": 0.83, "unenhanced_sommerfeld_coefficient_mJ_per_K2_per_mol_of_atoms": 1.95, "density_g_per_cm3": 16.65, "volume_Å3_per_atom": 13.84, "magnetic_order": "none", "formation_energy_with_spin_orbit_eV_per_atom": -0.125, "band_gap_with_spin_orbit_eV": 0.0, "states_at_fermi_level_with_spin_orbit_per_eV_per_atom": 0.77, "dimensions_of_bonding": 3, "is_polar": true, "nearest_neighbours_Å": {"Pt–Cu": 2.65}, "neighbours": {"Pt1": "6 Cu (3 at 2.65 and 3 at 2.71 Å) and 6 Pt (3 at 2.70 and 3 at 2.74 Å) [cuboctahedron]", "Pt2": "6 Cu at 2.68 to 2.71 Å and 6 Pt (2 at 2.69, 3 at 2.70 and 1 at 2.74 Å) [cuboctahedron]", "Cu": "8 Pt at 2.65 to 2.71 Å and 4 Cu (2 at 2.66 and 2 at 2.71 Å) [cuboctahedron]"}, "lowest_mixture_of_other_formulas": [{"formula": "PtCu", "space_group": "R-3m", "share_of_atoms": 0.714, "formation_energy_eV_per_atom": -0.184, "structure_is_from": "the Materials Project"}, {"formula": "Pt3Cu", "space_group": "Cmmm", "share_of_atoms": 0.286, "formation_energy_eV_per_atom": -0.141, "structure_is_from": "Alexandria"}], "energy_above_that_mixture_meV_per_atom": 38}, "notes_on_the_results": {"notes": ["The relaxed crystal is itself among the listed phases, one from Alexandria.", "No lower state came from starting with parallel or opposed spins."]}, "run_times": {"relaxation_and_ground_state": ["The learned potential PET-MAD, first guess at the structure, which DFT may not use (7 atoms): 13 s on 4 vCPUs (AMD EPYC).", "r²SCAN single point, 9 runs (7 atoms): from 9 s (350 k-points, light settings) to 30 s (1,024 k-points) on 4 vCPUs (AMD EPYC), summing to 2.5 min.", "r²SCAN single point, 5 runs (spin-polarised, light settings): from 12 s (14 atoms, 175 k-points) to 34 s (14 atoms, 216 k-points) on 16 vCPUs (AMD EPYC), summing to 84 s.", "r²SCAN relaxation (7 atoms, 432 k-points, 5 steps): 8 s on 16 vCPUs (AMD EPYC).", "r²SCAN single point with band energies (7 atoms, 540 k-points, bands at 438 k-points): 21 s on 16 vCPUs (AMD EPYC).", "r²SCAN single point with density of states (7 atoms, 176 k-points, 1,408-point k-mesh for the density of states): 22 s on 4 vCPUs (AMD EPYC).", "r²SCAN+SOC single point with density of states (7 atoms, 176 k-points, 1,408-point k-mesh for the density of states): 25 s on 16 vCPUs (AMD EPYC).", "Together these used 49 vCPU-minutes."]}}